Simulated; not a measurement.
{"property": "core-level binding energies and their shifts (XPS)", "surface": "bare Mo(110)", "species": "SiH3(NEt2) ((diethylamino)silane), after a reaction on the surface. It is split into C4H11NSi (bonded to the surface's Mo) and 2 × H (bonded to the surface's Mo). Within the adsorbate 1 Si–H and 1 C–H bonds opened.", "structure_from": "r²SCAN+rVV10 in our DFT code relaxed it, after a search with a learned potential. That search was for the whole adsorbate and met this product on the way, so other products may lie lower, and the barrier to it wasn't calculated. In that functional it lies at -4.39 eV from the clean slab and the free adsorbate.", "series": ["Core levels of the products of the adsorption of the monoaminosilanes on bare Mo(110), changing the amino group", "Core levels of the products of the adsorption of SiH3(NEt2) on the close-packed faces of bare metals, changing the metal", "Core levels of the products of the adsorption of SiH3(NEt2) on the metals, nitrides and oxides that meet in selective deposition, changing the surface"], "slab": "The slab was cut from the bulk crystal, with 4 atomic layers. The lowest 2 are held at the bulk's places. Here its cell has 64 Mo, Si, 13 H, 4 C and N in all, on 1.12 nm², which makes 0.89 of the added species per nm².", "definition": "A binding energy is the energy that takes one electron out of that atom's core shell, with the other electrons relaxed and the nuclei held, as in the main line of an X-ray photoelectron spectrum (XPS). It counts from the Fermi level. For a shift from a gas, the clean face's work function is added. A shift is this line less the other, so that a positive one is a higher binding energy. Its initial-state part is the change in the depth of the shell's Kohn–Sham level without a hole, and its final-state part is the rest, which is negative where the hole is better screened. Satellites, multiplets and vibrations are left out.", "method": "Plane-wave PAW DFT in VASP 6.6.1, in r²SCAN, RPBE and PBEsol, all on that one structure, with a cutoff of 450 eV, real-space projectors, Gaussian smearing of 0.15 eV, a Γ-centred 3×3 mesh, and the Coulomb kernel cut off across the vacuum. The PAW files are Mo_sv, Si_GW, H, C and N_GW. Each energy is the difference of two self-consistent total energies, with and without the hole (ΔSCF). The hole is spherical and has no spin, and the rest of the core is frozen. The runs have no spin. The electron goes to the Fermi level. Our own classical correction, for a charge and its mirror image with the calculated dipole, takes out the repulsion of the hole's periodic images. Charges are Bader's, from critic2, and count the hole's own. They're only a rough guide to a shift, since a hole makes its atom's basin swell, and the border between two atoms of one element moves easily. So a species' gain of Bader electrons overstates what the hole draws from the slab, most of all where its atom is bonded to the surface. A bond here is a distance within about 0.4 Å of the sum of two covalent radii. For H that is 0.3 Å, so a line's fragment may be named without an H that bridges to the surface.", "scale": "The calculation gives only differences, so each functional is made to match one measured line of each element, which no shift depends on: Si 2p3/2 at 107.1 eV in SiH4 gas (our estimate from the 107.3 eV that Ozaki et al., 2016 give for Si 2p, which we take for the doublet's centre); N 1s at 405.52 eV in NH3 gas (as given by Jana and Herbert, 2023); C 1s at 290.84 eV in CH4 gas (as given by Wang and Chong, 2025); Mo 3d5/2 at 227.9 eV from the Fermi level in molybdenum (as given by the X-Ray Data Booklet).", "known_errors": "Our lab check was on faces of metals, clean and with atoms or small molecules. r²SCAN missed 19 measured shifts of the substrate's own top atoms by 0.07 eV on average, or 20% of their mean size (RPBE by 0.06 eV and PBEsol by 0.06 eV), and by 0.1 at most, and had the right sign in 15 of the 15 of 0.2 eV or more. It missed 34 binding energies by 0.20 eV on average, or 0.05% (RPBE by 0.26 eV and PBEsol by 0.27 eV), and by 0.7 at most. In a change of those from one species or surface to another it missed by 0.29 eV, or 23% of the changes' mean size. That met our own marks. It had no case like this one, with such a species on this sort of substrate, so these values' errors may be larger. On the molecules by which we chose the PAW files, r²SCAN's shifts differed on average from those of all-electron PySCF, whose whole core relaxes, by 0.18 eV for Si (7%; 6 molecules; 0.11 eV in the final-state part alone), 0.04 eV for N (1%; 8 molecules; 0.02 eV in the final-state part alone), 0.05 eV for C (1%; 10 molecules; 0.03 eV in the final-state part alone) and 0.17 eV for Mo (3%; 4 molecules; 0.04 eV in the final-state part alone). In tests on Al, Cu or Ru, a line moved by 0.02 eV on average and 0.07 at most with the holes twice as far apart, at the same coverage (6 holes, in PBEsol); by 0.01 eV on average and 0.02 at most with a finer k-mesh (6 holes, in PBEsol); by 0.04 eV on average and 0.14 at most with a cutoff of 600 eV and exact projectors (6 holes, in r²SCAN). At the top of a tall species the holes' distance moved one by 0.11 eV. No thicker slab of a metal was tested. No shift of a surface species from a free molecule was checked against measurements, and such a one also has the error of the face's vacuum level. The lines are for this coverage, and include the field of the species in the other cells. In three PBEsol tests outside metals, a quarter of the coverage moved a line by 0.14 to 0.37 eV, or 14 to 27% of the species' change to the vacuum level. A line also depends on its structure: bonds 0.02 Å shorter moved one molecule's Hf 4f by 0.22 eV.", "not_calculated": "The lines of 2 further sorts of atom in or beside the species.", "substrate": {"about": "Its own lines are of a hole in a supercell of 64 atoms of the bulk crystal, at the slab's calculated lattice. The scales' crystals have lattices of their own, so even a pure metal's line can differ a little from the one that sets its scale.", "binding_energy_eV": {"Mo 3d5/2": {"r²SCAN": 227.9, "RPBE": 227.9, "PBEsol": 227.9}}, "clean_face's_work_function_eV": {"r²SCAN": 4.63, "RPBE": 4.45, "PBEsol": 4.74}, "work_function_with_the_species_in_r²SCAN_eV": 3.68}, "lines": [{"line": "Si 2p3/2", "atom": "Si1", "which_is": "Si in C4H11NSi, bonded to 2 H and N, and to 3 Mo of the surface", "atoms_like_it_with_itself": 1, "bond_lengths_ang": {"H": [1.49, 1.63], "N": [1.85], "surface Mo": [2.5, 2.59, 2.71]}, "height_over_the_clean_face's_outermost_heavy_atom_ang": 2.1, "binding_energy_eV": {"r²SCAN": 100.09, "RPBE": 100.11, "PBEsol": 100.14}, "shifts": [{"from": "free SiH3(NEt2)'s Si bonded to 3 H and N", "eV": {"r²SCAN": -1.82, "RPBE": -1.93, "PBEsol": -1.64}, "initial-state_part_in_r²SCAN_eV": 1.36, "final-state_part_in_r²SCAN_eV": -3.18}], "in_r²SCAN": {"bader_charge_without_and_with_the_hole_e": [1.54, 0.75], "species'_gain_of_bader_electrons_with_the_hole": 1.02, "correction_for_the_hole's_images_already_included_eV": 0.0}}, {"line": "N 1s", "atom": "N2", "which_is": "N in C4H11NSi, bonded to 2 C and Si, and to Mo of the surface", "atoms_like_it_with_itself": 1, "bond_lengths_ang": {"C": [1.47, 1.49], "Si": [1.85], "surface Mo": [2.3]}, "height_over_the_clean_face's_outermost_heavy_atom_ang": 2.3, "binding_energy_eV": {"r²SCAN": 399.01, "RPBE": 399.03, "PBEsol": 399.18}, "shifts": [{"from": "free SiH3(NEt2)'s N bonded to 2 C and Si", "eV": {"r²SCAN": -0.32, "RPBE": -0.45, "PBEsol": -0.21}, "initial-state_part_in_r²SCAN_eV": 2.35, "final-state_part_in_r²SCAN_eV": -2.67}], "in_r²SCAN": {"bader_charge_without_and_with_the_hole_e": [-1.46, -1.32], "species'_gain_of_bader_electrons_with_the_hole": 0.68, "correction_for_the_hole's_images_already_included_eV": -0.02}}, {"line": "C 1s", "atom": "C3", "which_is": "C in C4H11NSi, bonded to 2 H and C, and to 3 Mo of the surface", "atoms_like_it_with_itself": 1, "bond_lengths_ang": {"H": [1.11, 1.13], "C": [1.54], "surface Mo": [2.38, 2.39, 2.49]}, "height_over_the_clean_face's_outermost_heavy_atom_ang": 1.8, "binding_energy_eV": {"r²SCAN": 284.49, "RPBE": 284.54, "PBEsol": 284.64}, "shifts": [{"from": "free SiH3(NEt2)'s C bonded to 3 H and C", "eV": {"r²SCAN": -1.36, "RPBE": -1.46, "PBEsol": -1.13}, "initial-state_part_in_r²SCAN_eV": 2.21, "final-state_part_in_r²SCAN_eV": -3.57}], "in_r²SCAN": {"bader_charge_without_and_with_the_hole_e": [-0.5, -1.21], "species'_gain_of_bader_electrons_with_the_hole": 0.67, "correction_for_the_hole's_images_already_included_eV": 0.0}}, {"line": "C 1s", "atom": "C4", "which_is": "C in C4H11NSi, bonded to 2 H, N and C, and to Mo of the surface", "atoms_like_it_with_itself": 1, "bond_lengths_ang": {"H": [1.1, 1.12], "N": [1.47], "C": [1.54], "surface Mo": [2.58]}, "height_over_the_clean_face's_outermost_heavy_atom_ang": 2.5, "binding_energy_eV": {"r²SCAN": 286.06, "RPBE": 286.01, "PBEsol": 286.04}, "shifts": [{"from": "free SiH3(NEt2)'s C bonded to 2 H, N and C", "eV": {"r²SCAN": -0.7, "RPBE": -0.87, "PBEsol": -0.64}, "initial-state_part_in_r²SCAN_eV": 2.02, "final-state_part_in_r²SCAN_eV": -2.72}], "in_r²SCAN": {"bader_charge_without_and_with_the_hole_e": [0.3, -0.77], "species'_gain_of_bader_electrons_with_the_hole": 0.65, "correction_for_the_hole's_images_already_included_eV": -0.02}}, {"line": "C 1s", "atom": "C5", "which_is": "C in C4H11NSi, bonded to 2 H, N and C", "atoms_like_it_with_itself": 1, "bond_lengths_ang": {"H": [1.09, 1.1], "N": [1.49], "C": [1.52]}, "height_over_the_clean_face's_outermost_heavy_atom_ang": 3.3, "binding_energy_eV": {"r²SCAN": 285.87, "RPBE": 285.83, "PBEsol": 285.83}, "shifts": [{"from": "free SiH3(NEt2)'s C bonded to 2 H, N and C", "eV": {"r²SCAN": -0.89, "RPBE": -1.04, "PBEsol": -0.85}, "initial-state_part_in_r²SCAN_eV": 1.29, "final-state_part_in_r²SCAN_eV": -2.18}], "in_r²SCAN": {"bader_charge_without_and_with_the_hole_e": [0.33, -0.76], "species'_gain_of_bader_electrons_with_the_hole": 0.59, "correction_for_the_hole's_images_already_included_eV": -0.06}}, {"line": "C 1s", "atom": "C6", "which_is": "C in C4H11NSi, bonded to 3 H and C", "atoms_like_it_with_itself": 1, "bond_lengths_ang": {"H": [1.09, 1.09, 1.09], "C": [1.52]}, "height_over_the_clean_face's_outermost_heavy_atom_ang": 4.7, "doubt": "With a hole in every cell the work function is under 2 eV, so the species probably draws too many electrons. In one such test, putting the holes twice as far apart cut those by 30%, and the line by 0.11 eV. The hole draws much of an electron from the slab, although it lies over 4 Å above the surface. That state may be weak in a spectrum, whose main line would then lie higher.", "binding_energy_eV": {"r²SCAN": 285.61, "RPBE": 285.62, "PBEsol": 285.57}, "shifts": [{"from": "free SiH3(NEt2)'s C bonded to 3 H and C", "eV": {"r²SCAN": -0.24, "RPBE": -0.38, "PBEsol": -0.2}, "initial-state_part_in_r²SCAN_eV": 1.26, "final-state_part_in_r²SCAN_eV": -1.5}], "in_r²SCAN": {"bader_charge_without_and_with_the_hole_e": [0.0, -1.1], "species'_gain_of_bader_electrons_with_the_hole": 0.59, "correction_for_the_hole's_images_already_included_eV": -0.2}}, {"line": "Mo 3d5/2", "atom": "Mo7", "which_is": "surface Mo bonded to 2 H and 10 Mo, and to 2 C of the species", "atoms_like_it_with_itself": 1, "bond_lengths_ang": {"H": [2.14, 2.14], "Mo": "2.66 to 3.18", "species C": [2.49, 2.58]}, "height_over_the_clean_face's_outermost_heavy_atom_ang": 0.0, "binding_energy_eV": {"r²SCAN": 227.93, "RPBE": 227.91, "PBEsol": 227.92}, "shifts": [{"from": "the substrate's own line", "eV": {"r²SCAN": 0.03, "RPBE": 0.02, "PBEsol": 0.02}, "initial-state_part_in_r²SCAN_eV": 0.22, "final-state_part_in_r²SCAN_eV": -0.19}], "in_r²SCAN": {"bader_charge_without_and_with_the_hole_e": [0.31, -0.13], "correction_for_the_hole's_images_already_included_eV": 0.0}}, {"line": "Mo 3d5/2", "atom": "Mo8", "which_is": "surface Mo bonded to H and 10 Mo", "atoms_like_it_with_itself": 4, "bond_lengths_ang": {"H": [2.04], "Mo": "2.67 to 3.15"}, "height_over_the_clean_face's_outermost_heavy_atom_ang": 0.0, "binding_energy_eV": {"r²SCAN": 227.7, "RPBE": 227.69, "PBEsol": 227.69}, "shifts": [{"from": "the substrate's own line", "eV": {"r²SCAN": -0.19, "RPBE": -0.21, "PBEsol": -0.21}, "initial-state_part_in_r²SCAN_eV": -0.04, "final-state_part_in_r²SCAN_eV": -0.15}], "in_r²SCAN": {"bader_charge_without_and_with_the_hole_e": [0.08, -0.36], "range_of_the_like_atoms'_initial-state_shifts_from_this_one_eV": [-0.05, 0.04], "correction_for_the_hole's_images_already_included_eV": 0.0}}, {"line": "Mo 3d5/2", "atom": "Mo9", "which_is": "surface Mo bonded to 10 Mo, and to N and Si of the species", "atoms_like_it_with_itself": 1, "bond_lengths_ang": {"Mo": "2.67 to 3.19", "species N": [2.3], "species Si": [2.71]}, "height_over_the_clean_face's_outermost_heavy_atom_ang": 0.1, "binding_energy_eV": {"r²SCAN": 227.88, "RPBE": 227.86, "PBEsol": 227.87}, "shifts": [{"from": "the substrate's own line", "eV": {"r²SCAN": -0.01, "RPBE": -0.03, "PBEsol": -0.03}, "initial-state_part_in_r²SCAN_eV": 0.09, "final-state_part_in_r²SCAN_eV": -0.1}], "in_r²SCAN": {"bader_charge_without_and_with_the_hole_e": [0.26, -0.2], "correction_for_the_hole's_images_already_included_eV": 0.0}}, {"line": "Mo 3d5/2", "atom": "Mo10", "which_is": "surface Mo bonded to H and 10 Mo, and to Si of the species", "atoms_like_it_with_itself": 2, "bond_lengths_ang": {"H": [1.91], "Mo": "2.67 to 3.17", "species Si": [2.5]}, "height_over_the_clean_face's_outermost_heavy_atom_ang": 0.1, "binding_energy_eV": {"r²SCAN": 227.66, "RPBE": 227.66, "PBEsol": 227.64}, "shifts": [{"from": "the substrate's own line", "eV": {"r²SCAN": -0.24, "RPBE": -0.24, "PBEsol": -0.25}, "initial-state_part_in_r²SCAN_eV": -0.22, "final-state_part_in_r²SCAN_eV": -0.02}], "in_r²SCAN": {"bader_charge_without_and_with_the_hole_e": [0.19, -0.31], "range_of_the_like_atoms'_initial-state_shifts_from_this_one_eV": [0.0, 0.09], "correction_for_the_hole's_images_already_included_eV": 0.0}}], "agreement_of_the_functionals": {"shifts_whose_sign_they_agree_on": 8, "shifts_whose_sign_they_disagree_on": 0, "other_shifts_within_0.1_eV_of_zero_in_one_or_more": 2, "their_mean_span": "0.15 eV, or 26% of the shifts' mean size"}, "clean_face's_top_atoms'_binding_energies_in_r²SCAN_eV": ["Mo bonded to 10 Mo, 0.0 Å deep: 227.71", "Mo bonded to 14 Mo, 2.1 Å deep: 228.03"], "structure": {"about": "In Å, with z along the outward normal. The atoms with lines are numbered, and the rest of the species and the slab's nearest atoms follow.", "cell_ang": [[10.891, 0.0, 0.0], [-3.63, 10.268, 0.0], [0.0, 0.0, 22.0]], "atoms": ["Si1 0.00 0.00 0.00", "N2 -1.79 -0.39 0.24", "C3 -4.06 0.56 -0.30", "C4 -2.70 0.75 0.40", "C5 -2.06 -1.51 1.18", "C6 -2.12 -1.12 2.65", "Mo7 -2.60 1.58 -2.04", "Mo8 2.00 -3.57 -2.06", "Mo9 -1.59 -1.00 -1.96", "Mo10 1.08 -1.01 -2.01", "H 0.57 -0.13 1.38", "H -0.05 1.63 -0.14", "H -4.83 1.18 0.21", "H -4.39 -0.48 -0.03", "H -2.15 1.66 0.05", "H -2.85 1.00 1.46", "H -1.26 -2.24 1.02", "H -2.99 -2.01 0.88", "H -3.03 -0.56 2.89", "H -2.14 -2.02 3.26", "H -1.26 -0.53 2.95", "Mo 0.19 1.59 -2.04", "H 2.38 -1.91 -0.94", "H -2.20 3.39 -0.97", "Mo -4.36 -0.99 -2.08", "Mo -5.31 1.61 -2.05", "Mo -3.45 0.30 -4.21", "Mo 1.07 -4.84 -4.22", "Mo 2.89 -2.26 -4.21", "Mo -0.74 -3.53 -2.10", "Mo 2.89 -6.11 -2.06", "Mo 0.16 -2.27 -4.23", "Mo -1.63 2.87 -4.21", "Mo -0.74 0.29 -4.21", "Mo 3.80 -0.99 -2.07", "Mo 1.98 0.32 -4.22", "Mo 4.74 -3.58 -2.10", "Mo -2.56 -2.26 -4.22", "Mo -3.49 4.20 -2.08", "Mo -4.38 2.87 -4.21", "Mo 3.80 -4.83 -4.22", "Mo -3.46 -3.53 -2.08", "Mo 2.92 1.56 -2.09"]}, "run_times": ["the ground state of a slab in VASP, in PBEsol and then RPBE and then r²SCAN (83 atoms): 2,589 s on 16 vCPUs (AMD EPYC).", "a core hole of a slab in VASP, in PBEsol and then RPBE and then r²SCAN, 10 runs (83 atoms): 2,672 to 4,549 s each on 16 vCPUs (AMD EPYC, Intel Xeon)."]}